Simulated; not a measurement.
{"formula": "Pt3Al", "space_group": "Pm-3m", "property": "relaxed structure and formation energy", "method": {"name": "r²SCAN", "program": "our DFT code", "known_error": "On alloys and other crystals with few anions or none in our tests, it missed measured formation enthalpies by 0.05 eV per atom and volumes by 1.5% on average."}, "notes": ["A learned potential took the relaxation's first steps, and DFT finished it. No distortion of lower symmetry was looked for, except any that an order of spins or orbitals brings, so the crystal may be unstable against one.", "The values with spin–orbit coupling rest on a further run, with no atom moved. All the others leave it out. In our tests on six compounds, our DFT code and VASP differed by 0.01 eV per atom on average in the coupling's effect on the formation energy.", "The hull is built from a list of measured and predicted phases of these elements, in the same method. Most of those were relaxed by a learned potential and then loosely by DFT, which in a few left the potential's cell as it was.", "In our tests the cohesive energies of 22 transition metals missed by 0.4 eV per atom on average, and a compound carries its elements' errors in proportion.", "The states at the Fermi level are averaged over about 0.1 eV.", "The formation energy is relative to fcc Pt and fcc Al.", "A real form can lie above another if it is made at high pressure or temperature. DFT can also misrank two forms, as r²SCAN puts rutile above anatase, and hcp Co above bcc."], "structure": {"cell": {"a": 3.889}, "sites": [["Pt", "3c", 0, 0.5, 0.5], ["Al", "1a", 0, 0, 0]], "relaxed_in": "r²SCAN", "before_relaxation": {"source": "a calculated one from the Materials Project", "space_group": "Pm-3m", "cell": {"a": 3.89}, "sites": [["Pt", "3c", 0, 0.5, 0.5], ["Al", "1a", 0, 0, 0]]}}, "values": {"formation_energy_eV_per_atom": -0.719, "energy_above_hull_meV_per_atom": 17, "cohesive_energy_eV_per_atom": 5.88, "band_gap_eV": 0.0, "states_at_fermi_level_per_eV_per_atom": 0.69, "unenhanced_sommerfeld_coefficient_mJ_per_K2_per_mol_of_atoms": 1.63, "density_g_per_cm3": 17.28, "volume_Å3_per_atom": 14.71, "magnetic_order": "none", "formation_energy_with_spin_orbit_eV_per_atom": -0.695, "band_gap_with_spin_orbit_eV": 0.0, "states_at_fermi_level_with_spin_orbit_per_eV_per_atom": 0.66, "dimensions_of_bonding": 3, "is_polar": false, "nearest_neighbours_Å": {"Pt–Al": 2.75, "Pt–Pt": 2.75}, "neighbours": {"Pt": "8 Pt at 2.75 Å and 4 Al at 2.75 Å [cuboctahedron]", "Al": "12 Pt at 2.75 Å [cuboctahedron]"}, "shortest_distances_of_other_pairs_Å": {"Al–Al": 3.89}, "lowest_mixture_of_other_formulas": [{"formula": "Pt11Al5", "space_group": "P2/m", "share_of_atoms": 0.571, "formation_energy_eV_per_atom": -0.857, "structure_is_by_analogy": true}, {"formula": "Pt5Al", "space_group": "Pnma", "share_of_atoms": 0.429, "formation_energy_eV_per_atom": -0.49, "structure_is_by_analogy": true}], "energy_above_that_mixture_meV_per_atom": -19}, "measured": ["The measured melting point is 1829 K, at the congruent composition of 73.2 at.% Pt (quoted by Tshawe, thesis, 2008).", "Measured on Pt3Al (phase not stated): density 17.453 g/cm³ (X-ray).", "Measured on AlPt3 (P4/mbm): formation enthalpy -280 kJ/mol (quoted from the de Boer 1988 and Pretorius 1991 compilations)."], "notes_on_the_results": {"notes": ["The crystal lies 17 meV per atom above another structure of this formula, one from the Materials Project in space group P4/mbm. That structure has a formation energy of −0.736 eV per atom and 14.8 Å³ per atom, and is listed with 16 atoms in its primitive cell. On its own mesh of k-points, that structure's gap is zero in r²SCAN. The Materials Project or the COD lists a sample in that space group.", "The relaxed crystal is itself among the listed phases, one from the Materials Project, and the Materials Project or the COD lists a sample in its space group.", "No lower state came from starting with parallel spins."]}, "run_times": {"relaxation_and_ground_state": ["Our DFT code, r²SCAN single point, 4 runs (4 atoms): from 2 s (9×9×9 k-mesh, light settings) to 11 s (9×9×9 k-mesh, spin-polarised, light settings) on 4 vCPUs, summing to 25 s.", "Our DFT code, r²SCAN relaxation, 2 runs (4 atoms): 7 s (686 k-points, 4 steps) and 18 s (3,456 k-points, 2 steps) on 4 vCPUs.", "Our DFT code, r²SCAN single point with band energies (4 atoms, 686 k-points, bands at 140 k-points): 6 s on 4 vCPUs (Intel Xeon).", "Our DFT code, r²SCAN single point with density of states (4 atoms, 2,916 k-points): 10 s on 4 vCPUs (Intel Xeon).", "Our DFT code, r²SCAN+SOC single point with density of states (4 atoms, 2,916 k-points): 14 s on 16 vCPUs (AMD EPYC).", "Together these used 8.1 vCPU-minutes."]}}